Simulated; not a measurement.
{"formula": "TlCdO(AsO4)", "space_group": "C2/c", "property": "Bader charges", "method": {"name": "r²SCAN, with Bader's analysis of the density", "program": "our DFT code", "known_error": "In our tests on over 100 crystals, our DFT code's and VASP's mean charges of an element differed by 0.01 e in the median, and by about 0.3 e at most, in perchlorates, where our DFT code's match a calculation with all the electrons."}, "notes": ["Sites are numbered by element in the order of the structure's list, and are given only where an element's atoms differ by 0.05 e or more.", "A Bader charge is not an oxidation state: in a salt it's usually smaller, and in an alloy it also counts how the atoms share the space.", "Our own script averages the atoms' charges, and gives any maximum of the density on a bond between two like atoms of a non-metal or metalloid to those atoms.", "The values leave out spin–orbit coupling.", "The remaining notes are on the crystal's structure and ground state.", "The gap of an oxide of Zn, Cd, In or tetravalent Sn in r²SCAN is often half the real one."], "values": {"mean_charges_e": {"Tl": 1.72, "Cd": 1.4, "As": 2.78, "O": -1.18}, "charges_of_unlike_sites_e": {"O1": -1.04, "O2": -1.21, "O3": -1.21}, "mean_basin_volumes_Å3": {"Tl": 15.7, "Cd": 15.8, "As": 8.0, "O": 14.5}}, "structure": {"cell": {"a": 7.224, "b": 9.203, "c": 7.273, "beta": 112.38}, "sites": [["Tl", "4a", 0, 0, 0], ["Cd", "4e", 0, 0.3343, 0.25], ["As", "4e", 0, 0.6632, 0.25], ["O", "4e", 0, 0.1041, 0.25], ["O", "8f", 0.1175, 0.2324, 0.636], ["O", "8f", 0.156, 0.4551, 0.9185]], "relaxed_in": "r²SCAN", "starting_structure": "a calculated one from the Alexandria database"}, "ground_state": {"method": "r²SCAN", "program": "our DFT code", "energy_above_hull_meV_per_atom": 32, "magnetic_order": "none"}, "run_times": {"this_property": ["Our DFT code, r²SCAN single point with Bader charges (16 atoms, 175 k-points): 10 s on 16 vCPUs (Intel Xeon)."]}}